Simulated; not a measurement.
{"formula": "Y6Ge2Te3Se", "space_group": "C2/m", "property": "relaxed structure and formation energy", "method": {"name": "r²SCAN+rVV10", "program": "dft"}, "notes": ["A learned potential took the relaxation's first steps, and DFT finished it. No distortion of lower symmetry was looked for, except any that an order of spins or orbitals brings, so the crystal may be unstable against one.", "The values with spin–orbit coupling rest on a further run, with no atom moved. All the others leave it out.", "The hull is built from a list of measured and predicted phases of these elements, in the same method. Most of those were relaxed by a learned potential and then loosely by DFT, which in a few left the potential's cell as it was.", "In our tests the cohesive energies of 22 transition metals missed by 0.4 eV per atom on average, and a compound carries its elements' errors in proportion.", "The states at the Fermi level are averaged over about 0.1 eV.", "A label such as Y1 counts that element's sites, in the structure's order.", "The formation energy is relative to hcp Y (ferromagnetic in r²SCAN+rVV10, unlike the real metal; the moments lower that metal by about 40 meV per Y atom), diamond Ge, trigonal Te and trigonal Se.", "Our list of phases has no other structure of this formula, so none was compared."], "values": {"formation_energy_eV_per_atom": -1.598, "energy_above_hull_meV_per_atom": 7, "cohesive_energy_eV_per_atom": 5.3, "band_gap_eV": 0.0, "states_at_fermi_level_per_eV_per_atom": 0.33, "unenhanced_sommerfeld_coefficient_mJ_per_K2_per_mol_of_atoms": 0.78, "density_g_per_cm3": 5.85, "volume_Å3_per_atom": 26.98, "magnetic_order": "none", "formation_energy_with_spin_orbit_eV_per_atom": -1.594, "band_gap_with_spin_orbit_eV": 0.0, "states_at_fermi_level_with_spin_orbit_per_eV_per_atom": 0.33, "dimensions_of_bonding": 3, "is_polar": false, "nearest_neighbours_Å": {"Y–Ge": 2.81, "Y–Se": 2.93, "Y–Te": 3.09}, "neighbours": {"Y1": "2 Ge at 2.85 Å, 1 Se at 2.96 Å and 3 Te (1 at 3.11 and 2 at 3.13 Å)", "Y2": "3 Ge (1 at 2.88 and 2 at 2.89 Å) and 3 Te (1 at 3.13 and 2 at 3.15 Å)", "Y3": "1 Ge at 2.81 Å, 2 Se at 2.93 Å and 3 Te (2 at 3.09 and 1 at 3.13 Å)", "Ge": "6 Y at 2.81 to 2.89 Å [octahedron, angles 86 to 95°]", "Te1": "6 Y (4 at 3.09 and 2 at 3.13 Å) [TeY₆ octahedron, angles 83 to 97°]", "Te2": "6 Y (1 at 3.11, 3 at 3.13 and 2 at 3.15 Å) [TeY₆ octahedron, angles 83 to 96°]", "Se": "6 Y (4 at 2.93 and 2 at 2.96 Å) [SeY₆ octahedron, angles 84 to 96°]"}, "shortest_distances_of_other_pairs_Å": {"Y–Y": 3.9}, "lowest_mixture_of_other_formulas": [{"formula": "Y3GeTe2", "space_group": "C2/m", "share_of_atoms": 0.75, "formation_energy_eV_per_atom": -1.526, "structure_is_by_analogy": true}, {"formula": "Y3GeSe2", "space_group": "Immm", "share_of_atoms": 0.25, "formation_energy_eV_per_atom": -1.843, "structure_is_from": "OQMD"}], "energy_above_that_mixture_meV_per_atom": 7}, "structure": {"cell": {"a": 18.585, "b": 4.209, "c": 8.548, "beta": 104.47}, "sites": [["Y", "4i", 0.1645, 0, 0.6058], ["Y", "4i", 0.1735, 0, 0.066], ["Y", "4i", 0.4897, 0, 0.2577], ["Ge", "4i", 0.3336, 0, 0.1684], ["Te", "2a", 0, 0, 0], ["Te", "4i", 0.3366, 0, 0.6659], ["Se", "2c", 0, 0, 0.5]], "relaxed_in": "r²SCAN+rVV10", "before_relaxation": {"source": "a calculated one from the Alexandria database", "space_group": "C2/m", "cell": {"a": 18.701, "b": 4.231, "c": 8.606, "beta": 104.61}, "sites": [["Y", "4i", 0.1642, 0, 0.6055], ["Y", "4i", 0.1733, 0, 0.0653], ["Y", "4i", 0.4897, 0, 0.2592], ["Ge", "4i", 0.3333, 0, 0.1685], ["Te", "2a", 0, 0, 0], ["Te", "4i", 0.3363, 0, 0.6664], ["Se", "2c", 0, 0, 0.5]]}}, "notes_on_the_results": {"notes": ["Through its 3 Te and 1 Se, Y1 shares edges with 5 Y, and corners with 10 Y (Y–Se/Te–Y 83 to 180°). Through its 3 Te, Y2 shares edges with 3 Y, and corners with 9 Y (Y–Te–Y 83 to 180°). Through its 3 Te and 2 Se, Y3 shares edges with 8 Y, and corners with 9 Y (Y–Se/Te–Y 83 to 180°). That count leaves out Ge.", "No lower state came from starting with parallel spins."], "on_the_method": {"known_error": "On compounds with a large volume per atom in our tests, it missed measured formation enthalpies by 0.06 eV per atom and volumes by 1.7% on average. Its competing phases and elements may have used any of our builds. Put on one zero, their energies agreed within 0.13 meV per atom in nine of ten, but about one magnetic run in fifty ended in another state."}}, "run_times": {"relaxation_and_ground_state": ["The learned potential PET-MAD, first guess at the structure, which DFT may not use (12 atoms): 11 s on 4 vCPUs (AMD EPYC).", "r²SCAN+rVV10 single point (12 atoms, 36 k-points, spin-polarised): 26 s on 4 vCPUs (AMD EPYC).", "r²SCAN+rVV10 single point, 4 runs (12 atoms): from 8 s (108 k-points, light settings) to 17 s (288 k-points) on 16 vCPUs (AMD EPYC), summing to 49 s.", "r²SCAN+rVV10 relaxation (12 atoms, 135 k-points, 5 steps): 17 s on 16 vCPUs (AMD EPYC).", "r²SCAN+rVV10 single point with band energies (12 atoms, 160 k-points, bands at 225 k-points): 22 s on 16 vCPUs (AMD EPYC).", "r²SCAN+rVV10 single point with density of states (12 atoms, 80 k-points, 640-point k-mesh for the density of states): 19 s on 16 vCPUs (AMD EPYC).", "r²SCAN+rVV10+SOC single point with density of states (12 atoms, 80 k-points, 640-point k-mesh for the density of states): 58 s on 16 vCPUs (AMD EPYC).", "Together these used 46 vCPU-minutes."]}}